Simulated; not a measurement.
{"formula": "SrRh6SiSb3", "space_group": "P-6m2", "property": "Mössbauer parameters", "of": {"nucleus": "121Sb"}, "method": {"name": "r²SCAN", "program": "dft", "known_error": "In our tests its isomer shifts missed 16 measured ones by 0.5 mm/s on average, and its quadrupole couplings missed 83 measured ones of various elements, three of them Sb's, by 10% in the median."}, "notes": ["The parameters are for atoms at rest. Velocities are for the γ ray of 37.13 keV. The coupling is eQVzz, for the ground level's tabulated quadrupole moment Q of −543 mb (Stone, IAEA, INDC(NDS)-0833, 2021).", "The isomer shift is against InSb, from the density at the nucleus by a straight line that is fitted to the measured shifts of 16 sites. In our tests that line put InSb itself at +0.47 mm/s, and not at zero. How well it ranks similar crystals hasn't been tested.", "Spin–orbit coupling is left out, which can move the gradients at and beside Sb. In our tests it moved some heavy elements' by next to nothing, and Bi's in Bi₂Se₃ by over half."], "values": {"sites": {"Sb": {"isomer_shift_mm_per_s": 1.67, "quadrupole_coupling_mm_per_s": -5.13, "Vzz_1e21_V_per_m2": 11.7, "asymmetry": 0.68, "Vzz_axis": "at right angles to c"}}}, "structure": {"cell": {"a": 7.482, "c": 3.944}, "sites": [["Sr", "1a", 0, 0, 0], ["Rh", "3j", 0.5248, 0.4752, 0], ["Rh", "3k", 0.2111, 0.7889, 0.5], ["Si", "1c", "1/3", "2/3", 0], ["Sb", "3k", 0.8083, 0.1917, 0.5]], "relaxed_in": "r²SCAN", "starting_structure": "a calculated one, made by putting other elements into a structure from the Materials Project or the Crystallography Open Database and relaxing it with the learned potential PET-OMat"}, "ground_state": {"method": "r²SCAN", "program": "dft", "energy_above_hull_meV_per_atom": 0, "magnetic_order": "none"}, "notes_on_the_results": {"notes": ["By Löwdin's projections, Sb's valence shell holds 1.47 s and 3.30 p electrons, of which the p orbital along the axis of Vzz holds 1.03 electrons, and the two across it 1.13 each on average. These counts move charge from anions to cations, so they compare only between sites with like neighbours, and to about 0.03 electron. In our tests an imbalance of under 0.2 electron followed the gradient poorly. In a few test crystals an s electron was worth about −19 mm/s of shift, and a p electron +1."]}, "run_times": {"this_property": ["r²SCAN single point with electric field gradients (11 atoms, 1,296 k-points): 17 s on 16 vCPUs (AMD EPYC).", "r²SCAN single point with electric field gradients (11 atoms, 637 k-points): 28 s on 4 vCPUs (AMD EPYC).", "r²SCAN single point (11 atoms, 637 k-points): 42 s on 4 vCPUs (AMD EPYC).", "Together these used 9.2 vCPU-minutes."]}}